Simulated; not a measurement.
{"series": "Exchange of Cp in TiCp2Cl2 with a co-reactant, in the gas", "what_changes": "the co-reactant", "about": "These values are gathered from the members' own records, and the series may have further members that aren't given here. A pair of members is compared in the methods that have both. The methods disagree on it if two put it in opposite orders, each by more than any stated margin, and it's otherwise too close to tell if one is within that margin. Signs are counted likewise. A percentage is null where the mean size is within the margin. Agreement between methods doesn't show that they're right.", "quantities": [{"quantity": "the reaction's enthalpy at 298 K, in kJ/mol", "methods_and_checks": ["Single points, in Gaussian bases, on PBE0-D3(BJ) structures, with shared vibrational and spin–orbit terms. CCSD(T) is in a triple-zeta basis, with MP2's correction to quadruple zeta. A member may never have been made. The check that follows covers only the members that are marked as within it. On 30 measured exchange enthalpies (nearly all the mean, per ligand, of replacing all of a centre's halides, methyls or hydrides with HF or water), ωB97M-V is off by a mean of 5 kJ/mol (11%), and passes the marks that were set beforehand."], "members": [{"member": "H2, which leaves H on the centre and gives H–Cp", "ωB97M-V": 104.1, "PBE0-D3(BJ)": 109.4, "r²SCAN-D4": 116.5, "ωB97M(2)": 135.9, "CCSD(T)": 125.5}, {"member": "HF, which leaves F on the centre and gives H–Cp", "ωB97M-V": -48.2, "PBE0-D3(BJ)": -43.8, "r²SCAN-D4": -62.4, "ωB97M(2)": -23.0, "CCSD(T)": -25.1}, {"member": "NH3, which leaves NH2 on the centre and gives H–Cp", "ωB97M-V": 37.0, "PBE0-D3(BJ)": 38.3, "r²SCAN-D4": 30.6, "ωB97M(2)": 58.9, "CCSD(T)": 47.2}, {"member": "H2O, which leaves OH on the centre and gives H–Cp", "ωB97M-V": -4.4, "PBE0-D3(BJ)": -1.3, "r²SCAN-D4": -15.4, "ωB97M(2)": 18.4, "CCSD(T)": 11.3}], "agreement": {"margin": 4.0, "all methods": {"on_each_member's_sign": {"agree": 3, "disagree": 1}, "on_each_pair's_order": {"agree": 6, "disagree": 0}}, "PBE0-D3(BJ) against ωB97M-V": {"on_each_member's_sign": {"agree": 3, "disagree": 0, "too_close_to_tell": 1}, "on_each_pair's_order": {"agree": 6, "disagree": 0}, "mean_difference": 3.53, "mean_absolute_difference_as_percent_of_the_mean_size": 7.3, "mean_absolute_difference_in_changes_between_members_as_percent_of_their_mean_size": 2.7}, "r²SCAN-D4 against ωB97M-V": {"on_each_member's_sign": {"agree": 4, "disagree": 0}, "on_each_pair's_order": {"agree": 6, "disagree": 0}, "mean_difference": -4.8, "mean_absolute_difference_as_percent_of_the_mean_size": 22.7, "mean_absolute_difference_in_changes_between_members_as_percent_of_their_mean_size": 16.9}, "ωB97M(2) against ωB97M-V": {"on_each_member's_sign": {"agree": 3, "disagree": 1}, "on_each_pair's_order": {"agree": 6, "disagree": 0}, "mean_difference": 25.4, "mean_absolute_difference_as_percent_of_the_mean_size": 52.5, "mean_absolute_difference_in_changes_between_members_as_percent_of_their_mean_size": 6.4}, "CCSD(T) against ωB97M-V": {"on_each_member's_sign": {"agree": 3, "disagree": 1}, "on_each_pair's_order": {"agree": 6, "disagree": 0}, "mean_difference": 17.6, "mean_absolute_difference_as_percent_of_the_mean_size": 36.3, "mean_absolute_difference_in_changes_between_members_as_percent_of_their_mean_size": 8.9}}}, {"quantity": "the saddle point's enthalpy over the separate reactants at 298 K, in kJ/mol", "methods_and_checks": ["Single points, in Gaussian bases, on PBE0-D3(BJ) structures, with shared vibrational and spin–orbit terms. CCSD(T) is in a triple-zeta basis, with MP2's correction to quadruple zeta. A member may never have been made. The check that follows covers only the members that are marked as within it. A check on 9 measured activation energies (of β-hydride elimination from alkyls of B, Al and Ga, and of the decay of SiH4, Si2H6 and GeH4) missed its marks, as only 5 gave a saddle in PBE0. With ωB97M-V added for such saddles, 9 of the same cases give one, and ωB97M-V is off by a mean of 10 kJ/mol (6.3%), and most on Si2H6, whose saddle lies under its products. Its changes between like molecules are 83% off, and too few are clear for a verdict. Any complex of the two reactants isn't calculated here. Where a Lewis acid meets a base such as NH3 or H2O, the barrier from their complex can be higher by 100 kJ/mol or more."], "members": [{"member": "H2, which leaves H on the centre and gives H–Cp", "ωB97M-V": 192.1, "PBE0-D3(BJ)": 168.8, "r²SCAN-D4": 167.0, "ωB97M(2)": 202.8, "CCSD(T)": 198.0}, {"member": "HF, which leaves F on the centre and gives H–Cp", "ωB97M-V": 132.1, "PBE0-D3(BJ)": 120.7, "r²SCAN-D4": 95.4, "ωB97M(2)": 144.5, "CCSD(T)": 147.0}, {"member": "NH3, which leaves NH2 on the centre and gives H–Cp", "ωB97M-V": 131.7, "PBE0-D3(BJ)": 103.6, "r²SCAN-D4": 87.6, "ωB97M(2)": 147.7, "CCSD(T)": 138.5}, {"member": "H2O, which leaves OH on the centre and gives H–Cp", "ωB97M-V": 99.7, "PBE0-D3(BJ)": 85.1, "r²SCAN-D4": 68.4, "ωB97M(2)": 115.8, "CCSD(T)": 111.0}], "agreement": {"margin": 4.0, "all methods": {"on_each_member's_sign": {"agree": 4, "disagree": 0}, "on_each_pair's_order": {"agree": 5, "disagree": 0, "too_close_to_tell": 1}}, "PBE0-D3(BJ) against ωB97M-V": {"on_each_member's_sign": {"agree": 4, "disagree": 0}, "on_each_pair's_order": {"agree": 5, "disagree": 0, "too_close_to_tell": 1}, "mean_difference": -19.3, "mean_absolute_difference_as_percent_of_the_mean_size": 13.9, "mean_absolute_difference_in_changes_between_members_as_percent_of_their_mean_size": 21.2}, "r²SCAN-D4 against ωB97M-V": {"on_each_member's_sign": {"agree": 4, "disagree": 0}, "on_each_pair's_order": {"agree": 5, "disagree": 0, "too_close_to_tell": 1}, "mean_difference": -34.3, "mean_absolute_difference_as_percent_of_the_mean_size": 24.7, "mean_absolute_difference_in_changes_between_members_as_percent_of_their_mean_size": 22.5}, "ωB97M(2) against ωB97M-V": {"on_each_member's_sign": {"agree": 4, "disagree": 0}, "on_each_pair's_order": {"agree": 5, "disagree": 0, "too_close_to_tell": 1}, "mean_difference": 13.8, "mean_absolute_difference_as_percent_of_the_mean_size": 9.9, "mean_absolute_difference_in_changes_between_members_as_percent_of_their_mean_size": 7.1}, "CCSD(T) against ωB97M-V": {"on_each_member's_sign": {"agree": 4, "disagree": 0}, "on_each_pair's_order": {"agree": 5, "disagree": 0, "too_close_to_tell": 1}, "mean_difference": 9.73, "mean_absolute_difference_as_percent_of_the_mean_size": 7.0, "mean_absolute_difference_in_changes_between_members_as_percent_of_their_mean_size": 11.3}}}]}